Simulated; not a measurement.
{"formula": "Ba3P4O13", "space_group": "P-1", "property": "electronic permittivity and Born charges", "method": {"name": "HSE06 perturbation theory, with the ions held, on the structure from r²SCAN", "program": "dft", "known_error": "In our tests of HSE06 on 19 crystals without moments, the electronic permittivity was typically 2% from the measured one, and at worst 35% too low."}, "notes": ["The indices and the reflectance, at normal incidence, hold well below the gap and above the vibrations, and the polarisability is by Clausius and Mossotti's relation. A single permittivity is a mean over directions, and the single index and the reflectance follow from the mean electronic permittivity. The principal indices are listed lowest first, and the birefringence is their spread.", "Tensors have x along a and y in the plane of a and b, and a Born tensor is that of the atom at its site's listed position, with a row for each direction of the field. An element's sites are numbered in the structure's order.", "The structure's stability wasn't tested in HSE06.", "The remaining notes are on the crystal's structure and ground state.", "The gap in r²SCAN is typically 20 to 30% too narrow, by our tests."], "values": {"electronic_permittivity": 2.6, "refractive_index": 1.61, "principal_refractive_indices": [1.599, 1.615, 1.621], "birefringence": 0.022, "reflectance_below_the_gap": 0.055, "electronic_polarisability_Å3_per_formula_unit": 25.2, "electronic_permittivity_tensor": [[2.6, 0, -0.01], [0, 2.63, -0.01], [-0.01, -0.01, 2.56]], "born_charges_e": [{"site": "Ba1", "mean": 2.71, "tensor": [[2.47, -0.09, 0.12], [-0.15, 2.76, 0.05], [0.22, 0.16, 2.9]]}, {"site": "Ba2", "mean": 2.65, "tensor": [[2.47, -0.12, 0.14], [-0.06, 2.57, 0.02], [0.26, 0.07, 2.92]]}, {"site": "Ba3", "mean": 2.75, "tensor": [[3.08, 0.16, -0.09], [0.13, 2.67, 0.01], [-0.19, -0.05, 2.49]]}, {"site": "Ba4", "mean": 2.75, "tensor": [[2.99, 0.14, -0.15], [0.17, 2.66, -0.1], [-0.16, -0.09, 2.59]]}, {"site": "P1", "mean": 3.52, "tensor": [[3.54, 0.01, 0.11], [0.01, 3.75, -0.2], [-0.53, 0.22, 3.27]]}, {"site": "P2", "mean": 3.39, "tensor": [[3.23, -0.12, -0.03], [-0.16, 3.75, 0.16], [0.13, -0.31, 3.19]]}, {"site": "P3", "mean": 3.41, "tensor": [[3.19, -0.17, -0.09], [-0.08, 3.74, 0.14], [0.08, -0.36, 3.28]]}, {"site": "P4", "mean": 3.61, "tensor": [[3.62, -0.07, -0.41], [-0.07, 3.74, -0.25], [-0.09, 0.39, 3.47]]}, {"site": "O1", "mean": -1.75, "tensor": [[-1.95, -0.06, -0.37], [-0.11, -1.5, -0.21], [-0.4, -0.09, -1.8]]}, {"site": "O2", "mean": -1.58, "tensor": [[-1.96, -0.1, -0.56], [-0.02, -1.54, -0.02], [-0.32, -0.12, -1.23]]}, {"site": "O3", "mean": -1.76, "tensor": [[-1.07, 0.51, 0.04], [0.56, -3.04, -0.04], [0.07, -0.05, -1.17]]}, {"site": "O4", "mean": -1.69, "tensor": [[-2.25, -0.13, 0.39], [-0.04, -1.26, 0.03], [0.35, 0.17, -1.54]]}, {"site": "O5", "mean": -1.72, "tensor": [[-1.42, 0.13, 0.08], [0.1, -1.68, 0.61], [0.12, 0.61, -2.06]]}, {"site": "O6", "mean": -1.65, "tensor": [[-1.18, -0.28, -0.09], [-0.37, -1.96, -0.49], [-0.24, -0.59, -1.81]]}, {"site": "O7", "mean": -1.65, "tensor": [[-1.18, -0.07, -0.01], [-0.13, -1.81, -0.45], [0, -0.47, -1.95]]}, {"site": "O8", "mean": -1.75, "tensor": [[-1.05, 0.52, 0.08], [0.54, -3.06, -0.08], [0, -0.12, -1.13]]}, {"site": "O9", "mean": -1.8, "tensor": [[-2.16, -0.25, 1.23], [-0.4, -1.11, 0.38], [1.2, 0.13, -2.14]]}, {"site": "O10", "mean": -1.74, "tensor": [[-1.43, 0.13, 0.05], [0.11, -1.68, 0.58], [0.07, 0.58, -2.12]]}, {"site": "O11", "mean": -1.63, "tensor": [[-2.24, -0.15, 0.4], [-0.04, -1.27, 0.04], [0.33, 0.16, -1.39]]}, {"site": "O12", "mean": -1.63, "tensor": [[-2.22, -0.09, -0.38], [0, -1.56, 0], [-0.27, -0.09, -1.12]]}, {"site": "O13", "mean": -1.74, "tensor": [[-2.01, -0.02, -0.34], [-0.11, -1.49, -0.15], [-0.39, -0.02, -1.73]]}]}, "structure": {"cell": {"a": 7.592, "b": 8.655, "c": 10.611, "alpha": 108.08, "beta": 104.58, "gamma": 102.47}, "sites": [["Ba", "1a", 0, 0, 0], ["Ba", "1f", 0.5, 0, 0.5], ["Ba", "2i", 0.1327, 0.221, 0.7287], ["Ba", "2i", 0.3492, 0.7695, 0.7707], ["P", "2i", 0.1626, 0.5413, 0.366], ["P", "2i", 0.1741, 0.2047, 0.3641], ["P", "2i", 0.3418, 0.8191, 0.1453], ["P", "2i", 0.3481, 0.4802, 0.1355], ["O", "2i", 0.0314, 0.8847, 0.7408], ["O", "2i", 0.0383, 0.5155, 0.7338], ["O", "2i", 0.1925, 0.4091, 0.439], ["O", "2i", 0.2021, 0.8363, 0.224], ["O", "2i", 0.2051, 0.1439, 0.4851], ["O", "2i", 0.2153, 0.3074, 0.0318], ["O", "2i", 0.2303, 0.715, 0.483], ["O", "2i", 0.3011, 0.6136, 0.0688], ["O", "2i", 0.3112, 0.5418, 0.283], ["O", "2i", 0.3114, 0.8841, 0.0267], ["O", "2i", 0.3245, 0.2027, 0.2947], ["O", "2i", 0.4421, 0.4983, 0.8221], ["O", "2i", 0.4489, 0.1035, 0.7558]], "relaxed_in": "r²SCAN", "starting_structure": "a measured one from the Crystallography Open Database"}, "ground_state": {"method": "r²SCAN", "program": "dft", "energy_above_hull_meV_per_atom": 1, "magnetic_order": "none"}, "run_times": {"this_property": ["HSE06 single point (40 atoms, 6 k-points): 28 s on 16 vCPUs (AMD EPYC).", "HSE06 DFPT permittivity and Born charges with their ground state (40 atoms, 6 k-points, further k-points of its own for the field's response): 2.3 min on 32 vCPUs (AMD EPYC).", "Together these used 80 vCPU-minutes."]}}